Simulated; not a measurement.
{"conductor": "TiC (rock salt)", "boundary": "Σ19 (331)[1-10] symmetric tilt boundary", "disorientation_deg": 26.5, "series": ["The resistance of grain boundaries in TiC (rock salt): symmetric tilt about [1-10]", "The resistance of the Σ19 (331)[1-10] symmetric tilt boundary in cubic conductors"], "method": "Landauer transmission at zero bias between two semi-infinite perfect crystals, from plane-wave PAW DFT in our DFT code, in r²SCAN, PBEsol and LAK (the meta-GGA of Lebeda, Aschebrock and Kümmel), all on one structure. The junction's potential comes from a slab of 136 atoms, with about 25 Å or more of each crystal, k-points that span 57 Å or more, Fermi–Dirac occupations at 300 K and no search for lower electronic states. Each crystal's potential comes from a bulk run of its own. The plane waves fade out smoothly around 390 eV in r²SCAN, 390 eV in PBEsol and 570 eV in LAK. The conductance per area, G, is averaged over the electrons' energies at 300 K, with the atoms at rest, and is summed over 1,097 inequivalent k-points in r²SCAN, which the program refined. With G₁ and G₂ the perfect crystals' ballistic conductances, the specific resistance is 1/G − (1/G₁ + 1/G₂)/2, a formula that takes the arriving electrons' directions to be randomised. 1 fΩ m² is 10⁻¹⁵ Ω m². In r²SCAN, PBEsol and LAK we left out the program's second self-consistent run, at 300 K and on refined k-points.", "structure_found_by": "The clean boundary is flat, ordered and at 0 K. 409 trials on interatomic potentials, ranked by the learned potential PET-MAD, proposed its forms, at the crystal's own composition. r²SCAN relaxed the best in a periodic bicrystal, whose boundaries are about 12 Å apart, and this is the lowest that ended soundly, or the simplest that ties with it. It was then set between two perfect crystals at r²SCAN's lattice, which were held at the offset of that bicrystal's grains, and r²SCAN relaxed the 18 Å between them again, in a slab with about 7 Å or more of each.", "tests": "On 15 ordered grain boundaries in 11 conductors, 25 Å of each crystal in the slab changed the resistance by at most 0.5%. Relaxing a region about 10 Å thicker around each of those boundaries changed its resistance by at most 2%. As a second code, SIESTA with TBtrans repeated 200 of our smaller ordered boundaries in PBEsol, on the same structures and by the same formula. Of those, 95 had a guest, and 183 were drawn at random. It gave no result on 2 more. Our DFT code's whole resistance differed from SIESTA's by a median 1.3%, and by at most 20%.", "lab_check": "We found no usable measurement of the resistance of a boundary or fault in such a compound. On elemental metals' clean boundaries this method missed its lab check, as in earlier studies, since real polycrystals resisted up to several times as much.", "results": {"r²SCAN": {"specific_resistance_fOhm_m2": 16.7, "conductance_per_fOhm_m2": 0.05068, "perfect_crystal's_ballistic_conductance_per_fOhm_m2": 0.326, "percent_of_channels_reflected": 84.4, "program's_estimate_of_the_k_sum's_error_in_the_conductance_percent": 0.8}, "PBEsol": {"specific_resistance_fOhm_m2": 14.2, "conductance_per_fOhm_m2": 0.05772, "perfect_crystal's_ballistic_conductance_per_fOhm_m2": 0.324, "percent_of_channels_reflected": 82.2, "program's_estimate_of_the_k_sum's_error_in_the_conductance_percent": 0.9}, "LAK": {"specific_resistance_fOhm_m2": 17.5, "conductance_per_fOhm_m2": 0.04865, "perfect_crystal's_ballistic_conductance_per_fOhm_m2": 0.33, "percent_of_channels_reflected": 85.2, "program's_estimate_of_the_k_sum's_error_in_the_conductance_percent": 0.9}}, "range_across_methods_as_percent_of_their_mean": 20.4, "resistivity_that_one_such_boundary_across_a_line_every_10_nm_would_add_uOhm_cm": {"r²SCAN": 167, "PBEsol": 142, "LAK": 175}, "copper_calculated_likewise": {"boundary": "Σ5 (210)[001] symmetric tilt boundary", "specific_resistance_fOhm_m2": {"r²SCAN": 0.142, "PBEsol": 0.14, "LAK": 0.146}, "this_boundary's_over_that": {"r²SCAN": 120, "PBEsol": 100, "LAK": 120}}, "the_boundary": {"about": "In r²SCAN, for the clean boundary in the periodic bicrystal. A bond joins unlike atoms within 2.7 Å. An atom is disturbed if its neighbours lie, as a root mean square, over a tenth of the shortest bond from their places in either grain.", "lattice_constants_A": [4.328, 4.328, 4.328], "energy_J_m2": 2.05, "excess_volume_A3_per_A2": 0.34, "repeat's_area_A2": 20.4, "the_boundary's_plane_is": "no mirror or glide plane", "disturbed_atoms_per_nm2": 53.9, "net_bonds_missing_per_nm2": 19.6, "shortest_distances_A": {"bicrystal": {"C–C": 1.35, "C–Ti": 2.02, "Ti–Ti": 2.8}, "bulk": {"C–C": 3.06, "C–Ti": 2.16, "Ti–Ti": 3.06}}}, "its_electrons": {"method": "r²SCAN", "percent_reflected_at_0.15_eV_below_the_Fermi_level_at_it_and_0.15_eV_above": [85, 85, 81], "least_and_most_Bader_charge_e": {"between_the_crystals": {"Ti": [1.5, 1.79], "C": [-1.92, -1.06]}, "in_the_lower_crystal": {"C": -1.79, "Ti": 1.79}}}, "structure": {"repeat_in_the_plane_A": [[3.0601, 0.0, 0.0], [-1.53, 6.6692, 0.0]], "lower_crystal": {"fills_the_heights_below_A": 3.063, "vectors_A": [[-3.0601, 0.0, 0.0], [-1.53, -6.6692, 0.0], [1.53, 2.4571, 0.9928]], "atoms_A": [["Ti", 0.765, 3.575, 6.29], ["C", 0.765, 2.171, 9.765]]}, "atoms_between_A": [["Ti", 0.765, 2.877, 3.311], ["C", 0.765, 0.769, 3.805], ["Ti", -0.765, 5.332, 4.299], ["C", 2.295, 3.23, 4.795], ["Ti", 2.295, 1.12, 5.276], ["C", 0.765, 5.688, 5.801], ["Ti", 0.765, 3.588, 6.279], ["C", 0.765, 1.471, 6.776], ["Ti", -0.765, 6.033, 7.264], ["C", -0.765, 3.945, 7.782], ["Ti", 2.295, 1.819, 8.199], ["C", 0.765, 6.393, 8.836], ["Ti", 0.765, 4.315, 9.257], ["C", 0.765, 2.174, 9.716], ["Ti", 0.765, 0.044, 10.245], ["C", -0.765, 4.632, 10.86], ["Ti", 2.295, 2.54, 10.993], ["C", 2.295, 0.74, 11.981], ["Ti", 0.765, 4.688, 12.478], ["C", 0.765, 6.639, 13.096], ["Ti", 2.295, 2.034, 13.736], ["C", -0.765, 4.161, 13.958], ["Ti", -0.765, 6.248, 14.652], ["C", 0.765, 1.7, 15.051], ["Ti", 0.765, 3.824, 15.557], ["C", 0.765, 5.904, 16.05], ["Ti", 2.295, 1.348, 16.624], ["C", -0.765, 3.452, 17.039], ["Ti", -0.765, 5.545, 17.575], ["C", 0.765, 0.992, 18.046], ["Ti", 0.765, 3.104, 18.549], ["C", 0.765, 5.201, 19.038], ["Ti", 2.295, 0.637, 19.554], ["C", 2.295, 2.744, 20.036], ["Ti", -0.765, 4.846, 20.534], ["C", 0.765, 0.285, 21.028]], "upper_crystal": {"fills_the_heights_above_A": 21.273, "vectors_A": [[3.0601, 0.0, 0.0], [1.53, 6.6692, 0.0], [-1.53, -2.4571, 0.9928]], "atoms_A": [["Ti", 0.765, 3.094, 18.543], ["C", 0.765, 4.498, 22.018]]}}, "run_times": ["r²SCAN relaxation between two leads, in our DFT code (64 atoms): 11 s on one H100.", "r²SCAN transmission in our DFT code (136 atoms): 101 s on one H100.", "PBEsol transmission in our DFT code (136 atoms): 131 s on one H100.", "LAK transmission in our DFT code (136 atoms): 119 s on one H100."]}